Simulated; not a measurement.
{"formula": "Mg2TiSn", "space_group": "P4/mmm", "property": "plasma frequency and Fermi velocity", "method": {"name": "r²SCAN", "program": "The DFT code and BoltzTraP2 26.3.1", "known_error": "In our tests on 28 metals, its plasma frequencies missed the measured ones by 13% in the median and were mostly too high, most of all in the magnets Fe and FeSn, at 1.7 and 2.6 times the measured."}, "notes": ["BoltzTraP2 interpolated the bands from 1408 irreducible k-points. The sums over the Fermi surface are at 300 K, without spin–orbit coupling, averaged over magnetic domains. The plasma frequency is Drude's, unscreened. All electrons are taken to have one mean free path λ, which isn't calculated. Correlations that make electrons heavier are left out.", "These are the figures of the magnetic order that is given, and can change much with that order.", "The remaining notes are on the crystal's structure and ground state.", "r²SCAN can give a metal moments that are too large, or that the real one lacks, and can choose the wrong order."], "caution": "The crystal's structure or ground state is in some doubt; see the notes after the results.", "values": {"plasma_frequency_eV": 2.49, "rms_fermi_velocity_1e5_m_per_s": 4.27, "resistivity_times_mean_free_path_1e-16_ohm_m2": 36.3, "lowest_plasma_frequency_eV": 1.99, "highest_plasma_frequency_eV": 2.71, "resistivity_times_mean_free_path_along_best_axis_1e-16_ohm_m2": 30.2, "resistivity_times_mean_free_path_along_worst_axis_1e-16_ohm_m2": 61.7}, "structure": {"cell": {"a": 4.256, "c": 4.436}, "sites": [["Mg", "2e", 0, 0.5, 0.5], ["Ti", "1a", 0, 0, 0], ["Sn", "1c", 0.5, 0.5, 0]], "relaxed_in": "r²SCAN", "starting_structure": "a calculated one from the Alexandria database"}, "ground_state": {"method": "r²SCAN", "program": "dft", "energy_above_hull_meV_per_atom": 41, "magnetic_order": "antiferromagnetic"}, "notes_on_the_results": {"notes": ["The plasma frequency is 2.71 eV in the ab plane and 1.99 along c, with a root mean square of 2.49. On their own k-mesh, these sums have 0.26 states per eV and atom at the Fermi level.", "The resistivity times λ is 30.2 × 10⁻¹⁶ Ω m² in the ab plane and 61.7 along c, with a harmonic mean of 36.3.", "The remaining notes are on the crystal's structure and ground state.", "In its magnetic order, a distortion strains the crystal by up to 0.6%, which is averaged out in the structure that is given."]}, "run_times": {"this_property": ["r²SCAN single point with band energies, 7 runs (8 atoms, 512 k-points, spin-polarised): from 9 s (bands at 84 k-points) to 31 s (bands at 1,408 k-points) on 16 vCPUs (AMD EPYC), summing to 2.2 min.", "BoltzTraP2, band interpolation and Boltzmann transport, 4 runs (8 atoms, 8 bands): from 4 s (84 irreducible k-points) to 15 s (1,408 irreducible k-points) on 4 vCPUs (AMD EPYC), summing to 31 s.", "Together these used 37 vCPU-minutes."]}}